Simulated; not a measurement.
{"material": "A free film of monoclinic (P2₁/c) ZrO2 with (010) faces, 6 layers of cations thick, at its crystal's own lattice, with 2 × (NH3 taken up) on each face of the cell", "series": ["A free film of monoclinic (P2₁/c) ZrO2 with (010) faces, 6 layers of cations thick, at its crystal's own lattice, with both faces ended alike. What changes is the ending.", "A free film of ZrO2 with faces that come from the fluorite cube's {100}, 6 layers of cations thick, at its crystal's own lattice, with 2 × (NH3 taken up) on each face of the cell. What changes is the phase and its face.", "A free film of a compound in the phase monoclinic (P2₁/c) with (010) faces, 6 layers of cations thick, at its crystal's own lattice, with 2 × (NH3 taken up) on each face of the cell. What changes is the compound.", "A free film of monoclinic (P2₁/c) ZrO2 with (010) faces, 6 layers of cations thick, at its crystal's own lattice, with n × (NH3 taken up) on each face of the cell. What changes is the number n."], "method": "Plane-wave PAW DFT in VASP 6.6.1, with static nuclei and a 600 eV cutoff, on a neutral periodic film of Zr12O24H12N4 with 14 Å of vacuum and a dipole correction. It was cut from the crystal's r²SCAN+rVV10 structure (indexed on a cell of 5.130, 5.234 and 5.291 Å at 90.0°, 99.1° and 90.0°), with a face of 5.130 × 5.291 Å at 80.9°. Energies are on a 2×2 k-mesh that is shifted off Γ. Levels are on a 2×2 one with Γ, which can miss a band's edge, and so are HSE06's energies, as differences from r²SCAN+rVV10's. One-shot HSE06 is HSE06's energy and levels on r²SCAN+rVV10's orbitals, without self-consistency. There is no vibrational energy, substrate or electrode. The learned potential PET-MAD, with an electrostatic term of ours, relaxed 628 arrangements of a face on 1 cut of the crystal, with the inside held, and then 45 whole films. With its steps, r²SCAN+rVV10 relaxed 3 structures, and this is the lowest that keeps the phase. The others ended +0.06 and +0.08 eV from it. No larger cell was searched, and no other phase unless the film fell into it. Every atom was free, with no symmetry. The other functionals' values are single points on that structure and on its crystal's. By our own marks, a film keeps its phase if at most a twentieth of its middle layers' bonds break, as few are new, and as vectors they lie within 0.42 Å of the crystal's on average. A bond that moves by over 1.2 Å counts as broken.", "known_errors": ["r²SCAN+rVV10's adsorption energies of water, with no vibrations, against 10 heats measured on oxides' powders: 39% off on average (our mark is 25%), and 10 are too large in size; the changes between them are 59% off (mark 50%), and 26 of 33 go the right way. This missed our marks.", "r²SCAN+rVV10's adsorption energies of water and ammonia, with no vibrations, against 6 from thermal desorption off single faces of TiO2 and MgO: 24% off on average (our mark is 25%), and 5 are too large in size; the changes between them are 40% off (mark 50%), and 6 of 6 go the right way. This met our marks.", "r²SCAN+rVV10's surface energies with water, against 7 measured on powders: 62% off on average (our mark is 25%), and 0 are too large in size; the changes between them are 92% off (mark 50%), and 13 of 17 go the right way. This missed our marks.", "The crystals' ionisation energies in HSE06, one-shot or self-consistent, against 9 from photoemission on oxides and GaN: 7% off on average (our mark is 10%), and 3 are too large in size; the changes between them are 71% off (mark 50%), and 24 of 27 go the right way. This missed our marks.", "A search with twice the effort, from another seed, found a lower form, by over 0.02 J/m², in 3 of 34 films with an ending or moved ions that keep their phase. The largest gain was 0.09 J/m², or 8% of their mean surface energy.", "The records give the forms so found, but a film with no such start may have missed as much.", "With hydrogen on the faces, the levels depend on which of several nearly tied arrangements is lowest. In 33 of our first 94 watered films with several forms, those within 0.1 eV of each other differed by over 0.5 eV in the vacuum's step, and by up to 1.9 eV, or 30% of an ionisation energy.", "In PBEsol, Quantum ESPRESSO's energies for each area differ from VASP's by 1.1% on average, in 82 of our bare films.", "On average over the 319 of our bare ZrO2 films that had both, one-shot HSE06 differs from self-consistent HSE06 by 0.2% in the energy for each area, +0.05 eV (+0.6%) in the ionisation energy and +0.12 eV (+2.4%) in the gap."], "thickness_at_the_crystal's_density_nm": 1.57, "r²SCAN+rVV10_phase": "Of the 42 bonds that its middle has as cut, it has broken 0, and it has made 0 new. As vectors they lie 0.03 Å from the crystal's. The coordination there is 6.7. So it keeps its phase.", "energies": {"about": "The film's energy over that of its crystal and the gases, for the area of its two faces, so it's their mean. The cell takes up 4 NH3, as free molecules at 0 K.", "surface_energy_J_per_m2": {"r²SCAN+rVV10": 0.679, "r²SCAN": 0.673, "PBEsol": 0.575, "LDA": 0.326, "one-shot HSE06": 0.764, "HSE06": 0.758, "spread_as_percent_of_the_main_value": 65}, "the_compound's_usual_phase": "monoclinic (P2₁/c)", "the_film's_energy_over_that_phase's_crystal_and_the_gases_meV_per_cation": {"r²SCAN+rVV10": 189.4, "r²SCAN": 187.6, "PBEsol": 160.4, "LDA": 90.9, "one-shot HSE06": 213.1, "HSE06": 211.4}, "coverage": "7.46 × (NH3 taken up) per nm²", "energy_of_the_change_from_the_bare_film_eV": {"for": "each (NH3 taken up)", "r²SCAN+rVV10": -0.772, "r²SCAN": -0.598, "PBEsol": -0.632, "LDA": -1.049, "one-shot HSE06": -0.444, "HSE06": -0.45, "methods_agree_on_the_sign": "yes"}}, "r²SCAN+rVV10_stress": {"about": "The film's stress beyond its crystal's, as the mean of its two faces. It's positive where a face would shrink, and x is along the cell's first axis.", "surface_stress_N_per_m": {"xx": -1.01, "yy": 0.24, "xy": 0.1}}, "levels_eV": {"the_top's_vacuum_over_the_bottom's": {"r²SCAN+rVV10": -0.01, "r²SCAN": -0.01, "PBEsol": -0.01, "LDA": -0.01, "HSE06": -0.01}, "about_the_edges": "Against the vacuum beside each face. The film's own edges are its last filled and first empty levels, wherever in the film they lie. The crystal's edges are those of the bulk, placed by the mean potential at the middle layers' cations, so they leave out surface states and confinement.", "the_film's_own_edges": {"r²SCAN+rVV10": {"top": {"ionisation_energy": 4.59, "electron_affinity": 0.64}, "bottom": {"ionisation_energy": 4.6, "electron_affinity": 0.65}, "gap": 3.95}, "one-shot HSE06": {"top": {"ionisation_energy": 5.32, "electron_affinity": 0.61}, "bottom": {"ionisation_energy": 5.33, "electron_affinity": 0.61}, "gap": 4.72}, "HSE06": {"top": {"ionisation_energy": 5.26, "electron_affinity": 0.67}, "bottom": {"ionisation_energy": 5.27, "electron_affinity": 0.68}, "gap": 4.59}}, "the_crystal's_edges": {"r²SCAN+rVV10": {"top": {"ionisation_energy": 4.82, "electron_affinity": 0.68}, "bottom": {"ionisation_energy": 4.83, "electron_affinity": 0.68}, "gap": 4.14}, "one-shot HSE06": {"top": {"ionisation_energy": 5.55, "electron_affinity": 0.24}, "bottom": {"ionisation_energy": 5.56, "electron_affinity": 0.25}, "gap": 5.31}, "HSE06": {"top": {"ionisation_energy": 5.48, "electron_affinity": 0.26}, "bottom": {"ionisation_energy": 5.49, "electron_affinity": 0.27}, "gap": 5.22}}, "change_in_the_crystal's_ionisation_energy_from_the_bare_film_as_the_faces'_mean": {"r²SCAN+rVV10": -3.26, "one-shot HSE06": -3.26, "HSE06": -3.35, "methods_agree_on_the_sign": "yes"}}, "r²SCAN+rVV10_structure": {"about": "Coordinations are Hoppe's effective ones, with their weighted bond lengths. An anion's charge is Bader's, with its hydrogens'. A face's anions are those down to 1.2 Å under its outer layer of cations.", "space_group_within_0.05_A": "Pc", "its_cut_leaves_two_like_faces": true, "the_crystal": {"coordination": 6.7, "bond_A": 2.143, "bader_charge_e": 2.67, "anions": ["4 O on 3 cations at 2.10 Å, -1.31 e", "4 O on 4 cations at 2.21 Å, -1.36 e"]}, "layers_of_cations_from_the_top": {"coordination": [6.5, 6.7, 6.7, 6.7, 6.7, 6.5], "bond_A": [2.157, 2.145, 2.145, 2.145, 2.145, 2.157], "bader_charge_e": [2.63, 2.67, 2.67, 2.67, 2.67, 2.63]}, "spacings_between_them_A": [2.617, 2.625, 2.614, 2.625, 2.617], "their_changes_from_the_crystal's_percent": [0.0, 0.3, -0.1, 0.3, 0.0], "each_face's_anions_and_any_foreign_ones_inside": {"top": ["1 NH2 on 2 cations at 2.26 Å, -0.61 e", "1 NH3 on 1 cation at 2.45 Å, +0.05 e", "1 O on 2 cations at 2.03 Å, -1.28 e", "1 O on 3 cations at 2.14 Å, -1.33 e", "1 OH on 2 cations at 2.21 Å, -0.73 e"], "bottom": ["1 NH2 on 2 cations at 2.26 Å, -0.61 e", "1 NH3 on 1 cation at 2.45 Å, +0.05 e", "1 O on 2 cations at 2.03 Å, -1.28 e", "1 O on 3 cations at 2.14 Å, -1.33 e", "1 OH on 2 cations at 2.21 Å, -0.73 e"]}, "cell_A": [[5.13, 0.0, 0.0], [0.84, 5.224, 0.0], [0.0, 0.0, 32.8]], "fractional_positions": {"H": "0.2684 0.6575 0.7869; 0.9952 0.8766 0.7848; 0.9875 0.5697 0.7741; 0.5011 0.0801 0.7673; 0.6840 0.8085 0.7530; 0.1977 0.2915 0.7293; 0.1976 0.7913 0.2707; 0.6841 0.3085 0.2470; 0.5010 0.5800 0.2327; 0.9872 0.0696 0.2259; 0.9951 0.3764 0.2151; 0.2683 0.1571 0.2131", "N": "0.0953 0.7151 0.7722; 0.5651 0.9668 0.7432; 0.5649 0.4667 0.2567; 0.0951 0.2149 0.2278", "O": "0.4897 0.4667 0.7325; 0.0657 0.1781 0.7270; 0.9169 0.8184 0.6797; 0.4448 0.0214 0.6597; 0.4481 0.5258 0.6576; 0.9284 0.3303 0.6446; 0.0777 0.6685 0.5952; 0.5553 0.9840 0.5822; 0.5567 0.4850 0.5777; 0.0793 0.1682 0.5642; 0.9281 0.8348 0.5154; 0.4510 0.5217 0.5009; 0.4510 0.0217 0.4991; 0.9281 0.3347 0.4846; 0.0793 0.6681 0.4358; 0.5567 0.9849 0.4223; 0.5552 0.4839 0.4178; 0.0776 0.1684 0.4048; 0.9283 0.8301 0.3554; 0.4480 0.0257 0.3424; 0.4446 0.5213 0.3403; 0.9167 0.3182 0.3203; 0.0655 0.6780 0.2730; 0.4894 0.9665 0.2675", "Zr": "0.2847 0.7868 0.7053; 0.7076 0.2216 0.6940; 0.7307 0.7107 0.6268; 0.2781 0.2930 0.6130; 0.2817 0.7931 0.5464; 0.7272 0.2126 0.5332; 0.7272 0.7126 0.4667; 0.2816 0.2931 0.4535; 0.2780 0.7929 0.3870; 0.7306 0.2106 0.3732; 0.7074 0.7215 0.3059; 0.2845 0.2867 0.2947"}}, "run_times": ["a crystal's r²SCAN+rVV10 relaxation in VASP, with steps from PET-MAD (12 atoms): 274 s on 16 vCPUs (AMD EPYC).", "a search of the faces with the learned potential PET-MAD, 5 runs (36 to 52 atoms): 97 to 398 s each on 16 vCPUs (AMD EPYC, Intel Xeon).", "a film's r²SCAN+rVV10 relaxation in VASP, with steps from PET-MAD, 4 runs (36 to 52 atoms): 477 to 717 s each on 16 vCPUs (AMD EPYC).", "relaxations with the learned potential PET-MAD, 3 runs (36 to 52 atoms): 31 to 37 s each on 8 vCPUs (AMD EPYC, Intel Xeon).", "a film's single points in VASP, in r²SCAN+rVV10, r²SCAN, PBEsol and the LDA, with Bader's charges by critic2, 2 runs (36 to 52 atoms): 552 to 614 s each on 16 vCPUs (AMD EPYC, Intel Xeon).", "a film's one-shot HSE06 single point in VASP, after one in r²SCAN+rVV10, 2 runs (36 to 52 atoms): 327 to 1,396 s each on 16 vCPUs (AMD EPYC).", "a film's HSE06 single point in VASP, after one in r²SCAN+rVV10, 2 runs (36 to 52 atoms): 2,090 to 2,773 s each on 32 vCPUs (AMD EPYC).", "a crystal's single points in VASP, in r²SCAN+rVV10, r²SCAN, PBEsol and the LDA, with Bader's charges by critic2 (12 atoms): 173 s on 8 vCPUs (AMD EPYC).", "a crystal's one-shot HSE06 single point in VASP, after one in r²SCAN+rVV10, 2 runs (12 atoms): 112 to 197 s each on 8 vCPUs (AMD EPYC).", "a crystal's HSE06 single point in VASP, after one in r²SCAN+rVV10 (12 atoms): 1,066 s on 16 vCPUs (AMD EPYC).", "a crystal's single points in VASP, in r²SCAN+rVV10, r²SCAN, PBEsol and the LDA, with Bader's charges by critic2 (12 atoms): 179 s on 16 vCPUs (AMD EPYC).", "a crystal's HSE06 single point in VASP, after one in r²SCAN+rVV10 (12 atoms): 1,148 s on 32 vCPUs (AMD EPYC).", "a molecule's r²SCAN+rVV10 relaxation in VASP, and its single points in the other functionals (4 atoms): 344 s on 16 vCPUs (Intel Xeon)."]}